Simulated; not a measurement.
{"formula": "Cs2CeCu3F12", "space_group": "R-3m", "property": "Bader charges", "method": {"name": "r²SCAN+U (U = 3 eV on Cu), with Bader's analysis of the density", "program": "our DFT code", "known_error": "In our tests on over 100 crystals, our DFT code's and VASP's mean charges of an element differed by 0.01 e in the median, and by about 0.3 e at most, in perchlorates, where our DFT code's match a calculation with all the electrons."}, "notes": ["A Bader charge is not an oxidation state: in a salt it's usually smaller, and in an alloy it also counts how the atoms share the space.", "Our own script averages the atoms' charges, and gives any maximum of the density on a bond between two like atoms of a non-metal or metalloid to those atoms.", "The remaining notes are on the crystal's structure and ground state.", "A non-collinear magnetic order, of which none was calculated, may be lower.", "In our tests on five chlorides and bromides, the gap in r²SCAN with a U was up to 1.5 eV too narrow. We have tested no fluoride, whose gap may be several eV too narrow.", "r²SCAN+U can choose the wrong magnetic order, or give one to a crystal that really has none."], "caution": "The crystal's structure or ground state is in some doubt; see the notes after the results.", "structure": {"cell": {"a": 7.245, "c": 20.397}, "sites": [["Cs", "6c", 0, 0, 0.3988], ["Ce", "3a", 0, 0, 0], ["Cu", "9d", 0.5, 0, 0.5], ["F", "18h", 0.1291, 0.8709, 0.1709], ["F", "18h", 0.1486, 0.8514, 0.9456]], "relaxed_in": "r²SCAN+U (U = 3 eV on Cu)", "starting_structure": "a calculated one from the Alexandria database"}, "values": {"mean_charges_e": {"Cs": 0.95, "Ce": 2.61, "Cu": 1.46, "F": -0.74}, "mean_basin_volumes_Å3": {"Cs": 37.8, "Ce": 15.8, "Cu": 9.0, "F": 15.5}}, "ground_state": {"method": "r²SCAN+U", "program": "our DFT code", "energy_above_hull_meV_per_atom": 20, "magnetic_order": "ferrimagnetic"}, "notes_on_the_results": {"notes": ["The remaining notes are on the crystal's structure and ground state.", "In its magnetic order, a distortion shifts atoms by up to 0.02 Å, which is averaged out in the structure that is given."]}, "run_times": {"this_property": ["Our DFT code, r²SCAN+U single point with Bader charges (18 atoms, 128 k-points, spin-polarised): 57 s on 16 vCPUs (Intel Xeon)."]}}